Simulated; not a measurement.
{"formula": "Lu2Sn2O7", "space_group": "Fd-3m", "property": "elastic stiffness", "method": {"name": "r²SCAN, from the stresses under strains of about 1% with the atoms relaxed, at 0 K", "program": "dft", "known_error": "In our tests of r²SCAN on semiconductors and insulators without moments, the bulk modulus was typically 6% from the measured one (167 crystals), and the shear modulus 4%, mostly too high (57)."}, "notes": ["The constants are the independent ones, in Voigt's notation.", "The first three moduli are a polycrystal's, as Hill's means of Reuss's and Voigt's bounds, and they give the sound speeds and the Debye temperature. The hydrostatic bulk modulus is a single crystal's, in the limit of zero pressure. The minimum conductivity is Cahill's estimate of what vibrations alone would carry in the same solid fully disordered, at high temperature, and isn't the crystal's.", "An elastically stable crystal can still have unstable vibrations.", "The values leave out spin–orbit coupling.", "The remaining notes are on the crystal's structure and ground state.", "The gap in r²SCAN is typically 20 to 30% too narrow, by our tests."], "values": {"bulk_modulus_GPa": 192, "shear_modulus_GPa": 105, "young_modulus_GPa": 267, "poisson_ratio": 0.27, "elastically_stable": true, "elastic_constants_GPa": {"C11": 354, "C12": 112, "C44": 95.4}, "density_g_per_cm3": 8.5, "hydrostatic_bulk_modulus_GPa": 192, "bulk_modulus_bounds_GPa": [192, 192], "shear_modulus_bounds_GPa": [104, 106], "universal_anisotropy_index": 0.07, "bulk_over_shear_modulus": 1.83, "young_moduli_along_x_y_z_GPa": [301, 301, 301], "linear_compressibilities_along_x_y_z_per_TPa": [1.73, 1.73, 1.73], "longitudinal_sound_speed_km_per_s": 6.25, "transverse_sound_speed_km_per_s": 3.51, "mean_sound_speed_km_per_s": 3.91, "debye_temperature_K": 503, "minimum_lattice_thermal_conductivity_W_per_m_K": 1.4}, "structure": {"origin_choice": 2, "cell": {"a": 10.3}, "sites": [["Lu", "16c", 0, 0, 0], ["Sn", "16d", 0.5, 0.5, 0.5], ["O", "8a", 0.125, 0.125, 0.125], ["O", "48f", 0.4098, 0.125, 0.125]], "relaxed_in": "r²SCAN", "starting_structure": "a calculated one from the Materials Project"}, "ground_state": {"method": "r²SCAN", "program": "dft", "energy_above_hull_meV_per_atom": 0, "magnetic_order": "none"}, "run_times": {"this_property": ["r²SCAN relaxation in a fixed cell for the elastic constants, 2 runs (22 atoms, 4×4×4 k-mesh, 4 steps): 44 to 50 s each on 16 vCPUs."]}}